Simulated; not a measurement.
{"formula": "C12H14N6Ni", "space_group": "P-1", "property": "relaxed structure and formation energy", "method": {"name": "r²SCAN+rVV10", "program": "dft", "known_error": "On molecular and organic crystals with hydrogen in our tests, none with a Hubbard U, it put 14 formation energies 0.1 eV per atom below their measured enthalpies, and made volumes 5% too small, on average. Its competing phases and elements may have used any of our builds. Put on one zero, their energies agreed within 0.13 meV per atom in nine of ten, but about one magnetic run in fifty ended in another state."}, "notes": ["The hull is built from a list of measured and predicted phases of these elements, in the same method. Most of those were relaxed by a learned potential and then loosely by DFT, which in a few left the potential's cell as it was.", "In our tests the cohesive energies of 22 transition metals missed by 0.4 eV per atom on average, and a compound carries its elements' errors in proportion.", "The formation energy leaves out zero-point energy, which matters with so much hydrogen, and in our tests those of compounds rich in N–H bonds lay 0.06 to 0.19 eV per atom below their measured enthalpies.", "The cohesive energy is relative to free atoms, and not to free molecules.", "An organic compound can lie far above the hull and still keep, since its bonds change only over high barriers.", "The groups are judged by their atoms' distances, and leave out bonds to metals.", "A label such as C1 counts that element's sites, in the structure's order.", "Our list of phases has no other structure of this formula, so none was compared.", "In a crystal of molecules, the gap in r²SCAN+rVV10 was typically 35 to 45% narrower than by G₀W₀ in our tests."], "values": {"formation_energy_eV_per_atom": -0.019, "energy_above_hull_meV_per_atom": 193, "cohesive_energy_eV_per_atom": 4.83, "band_gap_eV": 3.09, "gap_is_direct": true, "least_direct_gap_eV": 3.09, "density_g_per_cm3": 1.56, "volume_Å3_per_atom": 9.72, "magnetic_order": "none", "covalent_groups_of_non_metals_per_formula_unit": {"C8H14N2": 1, "CN": 4}, "dimensions_of_bonding": 0, "is_polar": false, "nearest_neighbours_Å": {"N–H": 1.03, "C–H": 1.08, "C–N": 1.16, "C–C": 1.39, "Ni–C": 1.83}, "neighbours": {"Ni": "4 C (2 at 1.83 and 2 at 1.84 Å) [NiC₄ square]", "C1": "3 C (1 at 1.39, 1 at 1.40 and 1 at 1.50 Å)", "C2 and C5": "1 H at 1.08 to 1.09 Å and 2 C at 1.39 to 1.40 Å (C–C–C 120 to 121°)", "C3": "2 H at 1.09 Å (108° apart), 1 N at 1.49 Å and 1 C at 1.50 Å (N–C–C 111°)", "C4 and C6": "1 N at 1.16 to 1.17 Å and 1 Ni at 1.83 to 1.84 Å (N–C–Ni 178°)", "N1 and N2": "1 C at 1.16 to 1.17 Å", "N3": "3 H (1 at 1.03 and 2 at 1.04 Å) and 1 C at 1.49 Å", "H1, H2, H3 and H4": "1 C at 1.08 to 1.09 Å", "H5 and H7": "1 N at 1.04 Å, facing 1 N at 1.80 to 1.87 Å (N–H···N 166 to 169°)", "H6": "1 N at 1.03 Å, facing 1 N at 2.10 Å (N–H···N 134°)"}, "lowest_mixture_of_other_formulas": [{"formula": "NH3", "space_group": "P2_13", "share_of_atoms": 0.485, "formation_energy_eV_per_atom": -0.365, "structure_is_from": "the Materials Project"}, {"formula": "C", "share_of_atoms": 0.333}, {"formula": "C3H6N6", "space_group": "P2_1/c", "share_of_atoms": 0.151, "formation_energy_eV_per_atom": -0.23}, {"formula": "Ni", "share_of_atoms": 0.03}], "energy_above_that_mixture_meV_per_atom": 193}, "measured": ["Measured at 293 K: a = 6.247 Å, b = 7.392 Å, c = 7.921 Å, α = 70.92°, β = 89.11° and γ = 78.51° (Inorganic Chemistry, 1996; COD 4324036). The relaxed volume is 5.1% smaller. In the measured cell, the relaxed fractional coordinates put every atom but H within 0.08 Å of its measured place, and every H within 0.25 Å. A measured place of H is often rough, above all where it was found with X-rays, which hardly see H and put it too near the atom that it is bonded to. One C atom's nearest N in the measured crystal lies at 1.14 Å, and in the relaxed one those two lie 1.16 Å apart. Either the calculation or the measurement may be at fault, since published coordinates are often much less sure than the cell.", "Measured: volume 10.25 Å³/atom (293 K, diffraction)."], "structure": {"cell": {"a": 6.146, "b": 7.123, "c": 7.822, "alpha": 72.66, "beta": 89.58, "gamma": 79.39}, "sites": [["Ni", "1a", 0, 0, 0], ["C", "2i", 0.0644, 0.3805, 0.1758], ["C", "2i", 0.1366, 0.4848, 0.8612], ["C", "2i", 0.1328, 0.2539, 0.3646], ["C", "2i", 0.1919, 0.83, 0.1841], ["C", "2i", 0.201, 0.3654, 0.0352], ["C", "2i", 0.2067, 0.9673, 0.8372], ["N", "2i", 0.308, 0.72, 0.3031], ["N", "2i", 0.3351, 0.9446, 0.7316], ["N", "2i", 0.3493, 0.2893, 0.4216], ["H", "2i", 0.01, 0.2867, 0.4581], ["H", "2i", 0.1555, 0.0943, 0.3785], ["H", "2i", 0.2445, 0.4713, 0.7532], ["H", "2i", 0.3581, 0.2607, 0.0608], ["H", "2i", 0.3493, 0.4411, 0.3916], ["H", "2i", 0.3835, 0.2197, 0.5562], ["H", "2i", 0.4769, 0.2224, 0.3581]], "relaxed_in": "r²SCAN+rVV10", "before_relaxation": {"source": "a measured one from the Crystallography Open Database", "space_group": "P-1", "cell": {"a": 6.247, "b": 7.392, "c": 7.921, "alpha": 70.92, "beta": 89.11, "gamma": 78.51}, "sites": [["Ni", "1a", 0, 0, 0], ["C", "2i", 0.0709, 0.3826, 0.1746], ["C", "2i", 0.126, 0.4853, 0.8602], ["C", "2i", 0.1441, 0.2552, 0.3631], ["C", "2i", 0.1921, 0.8267, 0.1886], ["C", "2i", 0.196, 0.3686, 0.0335], ["C", "2i", 0.2071, 0.9638, 0.8374], ["N", "2i", 0.3041, 0.7182, 0.3064], ["N", "2i", 0.3319, 0.9417, 0.7356], ["N", "2i", 0.3555, 0.2899, 0.4173], ["H", "2i", 0.039, 0.282, 0.452], ["H", "2i", 0.166, 0.118, 0.379], ["H", "2i", 0.212, 0.48, 0.759], ["H", "2i", 0.321, 0.277, 0.05], ["H", "2i", 0.348, 0.429, 0.387], ["H", "2i", 0.386, 0.234, 0.538], ["H", "2i", 0.469, 0.244, 0.362]]}}, "notes_on_the_results": {"notes": ["DFT reaches this structure both by itself and after a learned potential has taken the relaxation's first steps. No distortion of lower symmetry was looked for, except any that an order of spins or orbitals brings, so the crystal may be unstable against one.", "Its volume ends 5% smaller than in the measured structure from which it began. The calculation leaves out thermal and zero-point expansion.", "The strongest bonds, judged by their lengths, form separate C₈H₁₄N₂ and NiC₄N₄ groups, and the shortest contact between those is N–H at 1.80 Å. Between atoms other than H it is N–N at 2.82 Å.", "The formation energy is relative to ferromagnetic fcc Ni, graphite, N₂ molecules and H₂ molecules.", "No moments survive from a start with parallel spins.", "The band gap is direct, at the zone-boundary point k = (0.5, 0, −0.5). Here k is in the reciprocal axes of the conventional cell."]}, "run_times": {"relaxation_and_ground_state": ["The learned potential PET-OMat, first guess at the structure, which DFT may not use (33 atoms): 17 s on 4 vCPUs (AMD EPYC).", "r²SCAN+rVV10 single point, 2 runs (33 atoms, 36 k-points, spin-polarised): 9 to 12 s each on 16 vCPUs (AMD EPYC).", "r²SCAN+rVV10 relaxation, 5 runs (33 atoms): from 6 s (36 k-points, 2 steps) to 23 s (36 k-points, 14 steps) on 16 vCPUs (AMD EPYC), summing to 68 s.", "r²SCAN+rVV10 single point with band energies, 3 runs (33 atoms, 36 k-points): from 9 s (bands at 38 k-points) to 11 s (bands at 30 k-points) on 16 vCPUs (AMD EPYC), summing to 30 s.", "Together these used 33 vCPU-minutes."]}}